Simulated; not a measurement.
{"formula": "Cs2CuFeBr6", "space_group": "I4/mmm", "property": "magnetic ground state among collinear orders", "method": {"name": "r²SCAN+U+rVV10 (U = 2.5 eV on Fe)", "program": "dft", "known_error": "On oxides and halides with a U in our tests, it told rightly whether a magnet has a net moment or is an antiferromagnet in 158 of 184, missed measured ordered moments by 0.3 μB on average, and gave an order to 10 of 11 that really have none. Its competing phases and elements may have used any of our builds. Put on one zero, their energies agreed within 0.13 meV per atom in nine of ten, but about one magnetic run in fifty ended in another state."}, "notes": ["The moments are spins alone, and a site's is that within a sphere whose radius is about 0.4 of its atom's shortest bond.", "A label such as Br1 counts that element's sites, in the structure's order.", "r²SCAN binds monovalent Cu in halides too weakly against divalent Cu and the metal, by 0.3 to 0.5 eV for each Cu atom in our tests against measurement. So it makes the real CuCl, CuBr and CuI unstable, and halides with less Cu too stable.", "In our tests on five chlorides and bromides, the gap in r²SCAN with a U was up to 1.5 eV too narrow."], "caution": "Some of these results are doubtful; see the notes after them.", "structure": {"cell": {"a": 7.496, "c": 10.295}, "sites": [["Cs", "4d", 0, 0.5, 0.25], ["Cu", "2a", 0, 0, 0], ["Fe", "2b", 0, 0, 0.5], ["Br", "4e", 0, 0, 0.2413], ["Br", "8h", 0.2578, 0.2578, 0]], "relaxed_in": "r²SCAN+U+rVV10 (U = 2.5 eV on Fe)", "starting_structure": "a calculated one from the Alexandria database"}, "values": {"magnetic_order": "antiferromagnetic", "kind_of_order_is_decided_in_this_method": true, "net_moment_μB_per_formula_unit": 0.0, "site_moments_μB": {"Fe": [3.86, -3.86], "Br1": [0.05, -0.05], "Br2": [0.07, -0.07]}, "list_of_orders": [{"order": "the ground state's order (spins opposed in all of the Fe–Fe pairs at 7.39 Å)", "energy_meV_per_magnetic_atom": -103}, {"order": "spins opposed in half of the Fe–Fe pairs at 7.39 Å", "energy_meV_per_magnetic_atom": -76}, {"order": "parallel spins", "energy_meV_per_magnetic_atom": 0}]}, "ground_state": {"method": "r²SCAN+U+rVV10", "program": "dft", "energy_above_hull_meV_per_atom": 48}, "notes_on_the_results": {"notes": ["By their coarse meshes of k-points, the list's energies can be several meV off.", "Spins are opposed in all of the Fe–Fe pairs at 7.39 Å and in none at 7.50 Å. The spins form alternating (001) layers, 5.1 Å apart. With its spins parallel, the net moment is 4.88 μB per formula unit, which counts the spin outside the spheres too.", "This is the lowest state found from 17 collinear starts. The list's distances and energies, per Fe, are from rougher runs with fewer k-points, on one structure close to the final one. With the two compared states relaxed and with the full k-points, this state lies 104 meV per Fe below parallel spins. In the list, the state at 0 is a metal.", "The electrons with a U may settle in several states, and this is the lowest that a search found in this cell."]}}